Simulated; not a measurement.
{"formula": "Nd2O2S", "space_group": "P-3m1", "property": "infrared spectrum", "method": {"name": "r²SCAN, from the harmonic vibrations at Γ and the Born charges", "program": "our DFT code", "known_error": "In our tests of r²SCAN on 200 measured infrared and Raman lines of 41 crystals, half of the frequencies were within 1.6% and nine in ten within 7%, soft ones worst, but no intensity was compared with a measurement; none of those tests used our PAW files with 4f in the core."}, "notes": ["By symmetry, the optical modes are 2A1g + 2Eg, seen in Raman spectra alone; and 2A2u + 2Eu, seen in infrared spectra alone.", "Only a few kinds of bond are examined in naming a mode's motion, so it may also stretch others.", "The lines are at their harmonic, transverse frequencies. Stability away from Γ wasn't calculated. Intensities are areas, averaged over directions and for a mole of the formula as it's written. A relative one has the largest as 100, and is null where symmetry forbids the line. Brackets give the direction of the field that is absorbed. Only the main shares of the kinetic energy are given.", "The remaining notes are on the crystal's structure and ground state.", "Nd is calculated as trivalent, with its 4f electrons held in the core, so their moment and levels are left out. Its PAW file is pslibrary's, regenerated with an added f projector that was set by agreement with VASP.", "The gap in r²SCAN is usually too narrow, but the 4f levels that are left out, above all Pr's and Tb's, can really lie inside a wide gap, and make the real one narrower still."], "structure": {"cell": {"a": 3.971, "c": 6.836}, "sites": [["Nd", "2d", "1/3", "2/3", 0.2808], ["O", "2d", "1/3", "2/3", 0.629], ["S", "1a", 0, 0, 0]], "relaxed_in": "r²SCAN", "starting_structure": "a measured one from the Crystallography Open Database"}, "values": {"infrared_active_lines": 4, "strongest_line_cm-1": 350, "its_intensity_km_per_mol": 1905, "total_intensity_km_per_mol": 3875, "highest_polar_longitudinal_frequency_cm-1": 533, "lines": [{"frequency_cm-1": 107, "symmetry": "Eg", "relative_intensity": null, "raman_active": true, "kinetic_energy": "Nd 98%"}, {"frequency_cm-1": 198, "symmetry": "Eu (⊥ c)", "relative_intensity": 34, "raman_active": false, "kinetic_energy": "S 89%"}, {"frequency_cm-1": 201, "symmetry": "A1g", "relative_intensity": null, "raman_active": true, "kinetic_energy": "Nd 99%"}, {"frequency_cm-1": 238, "symmetry": "A2u (∥ c)", "relative_intensity": 37, "raman_active": false, "kinetic_energy": "S 76%, Nd 15%"}, {"frequency_cm-1": 350, "symmetry": "Eu (⊥ c)", "relative_intensity": 100, "raman_active": false, "kinetic_energy": "O 91%", "motion": "stretches Nd–O"}, {"frequency_cm-1": 406, "symmetry": "Eg", "relative_intensity": null, "raman_active": true, "kinetic_energy": "O 98%", "motion": "stretches Nd–O"}, {"frequency_cm-1": 425, "symmetry": "A2u (∥ c)", "relative_intensity": 32, "raman_active": false, "kinetic_energy": "O 82%, S 15%", "motion": "stretches Nd–O"}, {"frequency_cm-1": 429, "symmetry": "A1g", "relative_intensity": null, "raman_active": true, "kinetic_energy": "O 99%", "motion": "stretches Nd–O"}]}, "ground_state": {"method": "r²SCAN", "program": "our DFT code", "energy_above_hull_meV_per_atom": 0, "magnetic_order_without_4f_moments": "none"}, "notes_on_the_results": {"notes": ["The Born charges, as means over directions and each element's atoms, are 3.91 for Nd, −2.75 for O and −2.33 for S."]}, "run_times": {"this_property": ["Our DFT code, r²SCAN DFPT Γ-point phonons, permittivity and Born charges with their ground state (5 atoms, 144 k-points, 144-point k-mesh for the field's response in a reduced basis, 600-point k-mesh for the sum of the electric susceptibility): 60 s on 4 vCPUs (Intel Xeon 6975P-C)."]}}